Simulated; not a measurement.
{"material": "amorphous Al₅₁Si₄₉ oxynitride with 37% N", "family": "silicate glasses and oxynitrides", "design": {"base": "Si", "second": "Al", "second_percent": 51, "third": null, "third_percent": 0, "fourth": null, "fourth_percent": 0, "nitrogen": 37}, "nominal_atomic_percent": {"Al": 20.63, "N": 22.04, "O": 37.52, "Si": 19.82}, "method": "One cell of this glass, which learned potentials quenched from the melt and DFT then relaxed. One cell's values scatter about the glass's. Springs kept the hot anions from pairing. So fast a quench leaves more disorder than a real glass has, and the composition may really crystallise or unmix. VASP then calculated the cells in r²SCAN+rVV10 at one k-point, without spin. A learned potential proposes how the ions follow a strain or a field, and directions in which it slides are pinned. That can leave one cell's modulus a fifth too high. The moduli are Voigt's averages, an upper bound. Neighbours are counted within 1.32 times the cation's usual distance to its three nearest anions, and their means are over the cations. The mean bond length averages each kind of bond's median. The formation energy is from the elements' crystals and molecules, with no correction. The electrons' responses are plain r²SCAN's. The spectrum is of independent electrons on a finer mesh, with the empty bands raised by HSE06's shift. Tauc's line is fitted where α is 30,000 to 200,000 per cm, and no gap is given where it ends well below the cells' lowest transitions. The index is at 633 nm, from ε∞ in a finite field, with that spectrum's dispersion.", "check_against_measurements": {"summary": "Against measurements on dense films and bulk glasses of oxides and oxynitrides, this method's mean error, and its root-mean-square error in a change, were: density 1% low and 5% (45 cases); Young's modulus 18% low and 21% (29 cases); index 1% high and 3% (34 cases); dielectric constant κ 3% low and 37% (76 cases); Tauc gap 13% low and 23% (31 cases, and 1 with no value). Over amorphous materials of all sorts, they were 1% high and 2% for 50 bond lengths, and 1% high and 13% for 53 coordination numbers. No formation energy or thermal conductivity was compared.", "properties": {"density": {"bar": "met", "least_change_taken_as_resolved": "12%"}, "Young's modulus": {"bar": "missed, with an error in a change of 21% (23% among films), against a bar of 11% and 64% for predicting no change", "least_change_taken_as_resolved": "26%"}, "refractive index": {"bar": "missed, with an error in a change of 4.1% among films, against a bar of 3.5% and 19% for predicting no change", "least_change_taken_as_resolved": "7%"}, "dielectric constant κ": {"bar": "missed, with an error in a change of 37% (45% among films), against a bar of 15% and 90% for predicting no change", "least_change_taken_as_resolved": "57%"}, "Tauc gap": {"bar": "missed, with an error in a change of 23%, against a bar of 9% and 39% for predicting no change", "least_change_taken_as_resolved": "26%"}, "mean bond length": {"bar": "missed, with an error in a change of 2.7% among films, against a bar of 2% and 22% for predicting no change", "least_change_taken_as_resolved": "4%"}, "mean coordination number": {"bar": "missed, with an error in a change of 13% (15% among films), against a bar of 10% and 69% for predicting no change", "least_change_taken_as_resolved": "17%"}}}, "atoms_in_the_cell": {"Al": 20, "N": 22, "O": 37, "Si": 20}, "density_g_per_cm3": 3.056, "youngs_modulus_gpa": 185.015, "mean_coordination": 4.275, "mean_bond_length_angstrom": 1.775, "formation_energy_ev_per_atom": -2.33, "static_dielectric_constant": 8.233, "refractive_index": 1.8, "tauc_gap_ev": 5.578, "bulk_modulus_gpa": 135.024, "shear_modulus_gpa": 72.748, "electronic_dielectric_constant": 3.176, "hse06_gap_between_levels_at_gamma_ev": 4.64, "failures": [], "structure_from_the_learned_potential": {"cubic_cell_side_angstrom": 10.291, "positions_angstrom": {"Al": [[6.589, 9.659, 9.563], [1.476, 4.403, 9.881], [6.25, 7.681, 4.178], [8.213, 7.684, 10.047], [8.17, 5.559, 2.512], [7.642, 2.392, 2.716], [4.968, 2.485, 5.243], [4.292, 5.922, 8.917], [1.935, 9.384, 4.542], [7.318, 9.661, 2.434], [9.49, 7.861, 4.018], [7.998, 3.334, 7.998], [0.202, 5.527, 4.054], [9.677, 0.484, 3.569], [1.516, 6.67, 5.973], [3.031, 0.944, 7.821], [3.191, 6.875, 3.048], [4.106, 8.122, 6.617], [4.25, 4.434, 0.926], [8.555, 6.628, 6.599]], "N": [[5.897, 1.023, 9.303], [0.653, 5.949, 10.173], [10.027, 6.77, 5.411], [7.089, 2.805, 4.819], [4.415, 6.33, 7.108], [6.742, 8.44, 0.697], [9.542, 1.182, 5.312], [6.949, 0.565, 6.599], [4.393, 4.222, 5.068], [5.574, 5.617, 0.215], [0.084, 1.078, 10.267], [1.198, 1.034, 7.481], [1.887, 0.888, 4.775], [9.782, 6.523, 2.64], [4.352, 0.149, 1.156], [8.876, 4.484, 6.788], [4.374, 1.58, 6.798], [1.97, 1.169, 1.958], [7.411, 3.995, 1.904], [6.88, 5.776, 5.557], [2.051, 5.779, 4.364], [10.034, 8.177, 0.254]], "O": [[0.605, 3.426, 8.59], [8.036, 6.122, 0.619], [6.396, 3.067, 7.435], [3.15, 8.949, 3.34], [8.991, 6.983, 8.435], [1.303, 7.969, 8.264], [3.237, 4.65, 9.741], [8.388, 9.63, 9.503], [4.438, 7.635, 1.789], [6.259, 8.672, 8.182], [2.199, 3.245, 3.575], [2.461, 8.196, 5.777], [7.782, 0.671, 3.746], [0.293, 9.222, 3.889], [6.582, 6.541, 2.682], [4.857, 2.844, 0.932], [4.282, 1.683, 3.779], [9.662, 2.018, 2.537], [0.898, 3.234, 5.94], [1.91, 7.233, 1.925], [9.054, 9.937, 1.871], [1.005, 3.49, 0.966], [6.795, 1.127, 1.602], [1.189, 5.513, 7.307], [7.873, 8.395, 3.728], [7.769, 3.974, 9.511], [2.941, 1.473, 9.537], [8.973, 1.903, 8.052], [8.12, 8.33, 6.361], [5.731, 9.256, 3.198], [3.455, 9.379, 7.884], [8.911, 4.613, 4.058], [5.61, 8.622, 5.744], [4.622, 6.796, 4.426], [2.169, 9.436, 10.286], [3.676, 5.092, 2.478], [3.608, 7.381, 9.525]], "Si": [[5.905, 7.041, 1.243], [0.775, 1.554, 5.897], [0.499, 6.918, 1.306], [4.386, 9.24, 2.33], [5.474, 1.409, 0.627], [2.685, 1.691, 3.503], [6.826, 9.158, 6.74], [5.097, 5.667, 5.664], [7.143, 4.721, 0.421], [0.561, 2.034, 1.386], [2.65, 8.528, 9.05], [3.127, 4.499, 3.981], [2.79, 0.553, 0.559], [7.834, 4.334, 5.304], [0.292, 4.192, 7.08], [9.572, 9.873, 0.318], [7.869, 1.305, 5.35], [5.835, 1.55, 7.647], [0.197, 7.155, 9.129], [0.151, 1.705, 8.638]]}}, "structure_relaxed_by_dft": {"cubic_cell_side_angstrom": 10.283, "positions_angstrom": {"Al": [[6.595, 9.652, 9.549], [1.479, 4.393, 9.872], [6.242, 7.676, 4.176], [8.212, 7.682, 10.035], [8.164, 5.551, 2.516], [7.638, 2.385, 2.718], [4.961, 2.471, 5.226], [4.274, 5.914, 8.899], [1.934, 9.374, 4.548], [7.312, 9.659, 2.434], [9.486, 7.85, 4.023], [7.994, 3.337, 7.993], [0.204, 5.515, 4.054], [9.659, 0.473, 3.562], [1.519, 6.662, 5.973], [3.028, 0.946, 7.812], [3.197, 6.869, 3.049], [4.107, 8.118, 6.615], [4.243, 4.436, 0.924], [8.559, 6.618, 6.597]], "N": [[5.901, 1.03, 9.299], [0.665, 5.945, 10.165], [10.026, 6.756, 5.407], [7.081, 2.8, 4.805], [4.402, 6.324, 7.095], [6.74, 8.44, 0.7], [9.534, 1.172, 5.303], [6.942, 0.561, 6.597], [4.392, 4.211, 5.054], [5.568, 5.619, 0.21], [0.077, 1.087, 10.263], [1.193, 1.025, 7.48], [1.889, 0.886, 4.781], [9.779, 6.511, 2.638], [4.349, 0.15, 1.153], [8.868, 4.487, 6.78], [4.369, 1.586, 6.789], [1.963, 1.164, 1.955], [7.416, 3.988, 1.898], [6.865, 5.767, 5.554], [2.049, 5.772, 4.362], [10.032, 8.171, 0.252]], "O": [[0.602, 3.424, 8.587], [8.021, 6.133, 0.631], [6.397, 3.067, 7.428], [3.146, 8.951, 3.346], [8.985, 6.977, 8.428], [1.299, 7.973, 8.254], [3.234, 4.639, 9.724], [8.388, 9.626, 9.49], [4.435, 7.632, 1.791], [6.241, 8.664, 8.175], [2.197, 3.234, 3.566], [2.463, 8.186, 5.775], [7.773, 0.667, 3.744], [0.294, 9.213, 3.884], [6.574, 6.533, 2.688], [4.856, 2.848, 0.938], [4.281, 1.66, 3.765], [9.649, 2.016, 2.541], [0.891, 3.228, 5.939], [1.913, 7.236, 1.931], [9.05, 9.927, 1.872], [1.0, 3.498, 0.976], [6.794, 1.12, 1.599], [1.186, 5.515, 7.312], [7.871, 8.382, 3.724], [7.778, 4.012, 9.489], [2.943, 1.482, 9.528], [8.962, 1.908, 8.046], [8.116, 8.316, 6.357], [5.729, 9.245, 3.194], [3.459, 9.378, 7.877], [8.9, 4.616, 4.058], [5.604, 8.617, 5.732], [4.613, 6.792, 4.42], [2.161, 9.438, 10.273], [3.671, 5.09, 2.472], [3.6, 7.372, 9.521]], "Si": [[5.902, 7.036, 1.246], [0.773, 1.546, 5.895], [0.507, 6.914, 1.306], [4.378, 9.239, 2.332], [5.47, 1.412, 0.628], [2.68, 1.68, 3.501], [6.822, 9.147, 6.734], [5.084, 5.656, 5.655], [7.139, 4.721, 0.423], [0.559, 2.037, 1.391], [2.649, 8.527, 9.041], [3.12, 4.491, 3.975], [2.79, 0.557, 0.557], [7.821, 4.327, 5.3], [0.289, 4.192, 7.079], [9.571, 9.866, 0.317], [7.862, 1.3, 5.347], [5.826, 1.552, 7.643], [0.203, 7.144, 9.118], [0.15, 1.703, 8.63]]}}, "run_times": ["melt and quench on the learned potential PET-MAD-S 1.6 (with VASP's single points, to correct its pressure), 6 runs (99 to 101 atoms): 5,930 to 7,014 s each on 4 vCPUs (AMD EPYC).", "r²SCAN+rVV10 relaxation in VASP, 6 runs (99 to 101 atoms): 152 to 371 s each on 16 vCPUs (AMD EPYC, Intel Xeon).", "r²SCAN response to a field in VASP, 4 runs (99 to 101 atoms): 545 to 828 s each on 16 vCPUs (AMD EPYC).", "r²SCAN+rVV10 force constants in VASP, 4 runs (99 to 101 atoms): 332 to 773 s each on 16 vCPUs (AMD EPYC, Intel Xeon).", "r²SCAN+rVV10 elastic constants in VASP, 6 runs (99 to 101 atoms): 493 to 919 s each on 16 vCPUs (AMD EPYC).", "HSE06 levels in VASP, 4 runs (99 to 101 atoms): 78 to 121 s each on 16 vCPUs (AMD EPYC).", "r²SCAN optical spectrum in VASP, 4 runs (99 to 101 atoms): 357 to 488 s each on 16 vCPUs (AMD EPYC)."]}